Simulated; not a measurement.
{"formula": "Zr8In2C3N3", "space_group": "P-3m1", "property": "electric field gradients and quadrupole couplings", "method": {"name": "r²SCAN", "program": "dft", "known_error": "In our tests on 74 crystals, 83 quadrupole couplings of various elements lay typically 10% from the measured ones, and within 25% four times in five, though small ones can be far off."}, "notes": ["The gradients are for atoms at rest. Vzz is the tensor's principal value of largest size. A coupling is the size of eQVzz/h, for the isotope's tabulated quadrupole moment Q (Stone, IAEA, INDC(NDS)-0833, 2021). A site's number counts its element's sites in the structure's order.", "Spin–orbit coupling is left out, which can move the gradients at and beside In. In our tests it moved some heavy elements' by next to nothing, and Bi's in Bi₂Se₃ by over half."], "values": {"sites": {"Zr1": {"Vzz_1e21_V_per_m2": 6.6, "asymmetry": 0.0, "isotope": "91Zr", "quadrupole_coupling_size_MHz": 28.1, "highest_NQR_line_MHz": 8.43}, "Zr2": {"Vzz_1e21_V_per_m2": 3.59, "asymmetry": 0.0, "isotope": "91Zr", "quadrupole_coupling_size_MHz": 15.3, "highest_NQR_line_MHz": 4.58}, "Zr3": {"Vzz_1e21_V_per_m2": 0.22, "asymmetry": 0.0, "isotope": "91Zr", "quadrupole_coupling_size_MHz": 0.948, "highest_NQR_line_MHz": 0.284}, "Zr4": {"Vzz_1e21_V_per_m2": 1.17, "asymmetry": 0.0, "isotope": "91Zr", "quadrupole_coupling_size_MHz": 4.98, "highest_NQR_line_MHz": 1.49}, "In": {"Vzz_1e21_V_per_m2": -25.0, "asymmetry": 0.0, "Vzz_axis": "along c", "isotope": "115In", "quadrupole_coupling_size_MHz": 467, "highest_NQR_line_MHz": 77.9}, "C1": {"Vzz_1e21_V_per_m2": 0.73, "asymmetry": 0.0}, "C2": {"Vzz_1e21_V_per_m2": 0.63, "asymmetry": 0.0}, "N1": {"Vzz_1e21_V_per_m2": -0.79, "asymmetry": 0.0, "isotope": "14N", "quadrupole_coupling_size_MHz": 0.388, "highest_NQR_line_MHz": 0.291}, "N2": {"Vzz_1e21_V_per_m2": -0.17, "asymmetry": 0.0, "isotope": "14N", "quadrupole_coupling_size_MHz": 0.084, "highest_NQR_line_MHz": 0.063}}}, "structure": {"cell": {"a": 3.322, "c": 25.516}, "sites": [["Zr", "2c", 0, 0, 0.1546], ["Zr", "2c", 0, 0, 0.3506], ["Zr", "2d", "1/3", "2/3", 0.0513], ["Zr", "2d", "1/3", "2/3", 0.4477], ["In", "2d", "1/3", "2/3", 0.2536], ["C", "1a", 0, 0, 0], ["C", "2d", "1/3", "2/3", 0.8905], ["N", "1b", 0, 0, 0.5], ["N", "2d", "1/3", "2/3", 0.6017]], "relaxed_in": "r²SCAN", "starting_structure": "a calculated one from the Open Quantum Materials Database"}, "ground_state": {"method": "r²SCAN", "program": "dft", "energy_above_hull_meV_per_atom": 31, "magnetic_order": "none"}, "notes_on_the_results": {"notes": ["By Löwdin's projections, In's p orbital along the axis of Vzz holds 1.06 electrons, and the two across it 0.64 each on average. These counts move charge from anions to cations, so they compare only between sites with like neighbours, and to about 0.03 electron. In our tests such counts followed large changes of a gradient, but not always those of about 10%.", "At Zr1, Zr2, Zr3, Zr4, C1, C2, N1 and N2, a coarser mesh of k-points may change the gradient by up to a quarter, or by 0.04 × 10²¹ V/m² where it is small."]}, "run_times": {"this_property": ["r²SCAN single point with electric field gradients, 2 runs (16 atoms): 8 s (450 k-points) and 13 s (900 k-points) on 16 vCPUs (AMD EPYC).", "r²SCAN single point (16 atoms, 450 k-points): 11 s on 16 vCPUs (AMD EPYC).", "Together these used 8.5 vCPU-minutes."]}}